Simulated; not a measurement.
{"formula": "TaWMn4", "space_group": "F-43m", "property": "magnetic ground state among collinear orders", "method": {"name": "r²SCAN", "program": "dft", "known_error": "On metals of V to Ni other than oxides and halides in our tests, it told rightly whether a magnet has a net moment or is an antiferromagnet in 82 of 96, made strong magnets' net moments 14% too large on average, and gave moments to 13 of 22 that have no magnetic order. Its competing phases and elements may have used any of our builds. Put on one zero, their energies agreed within 0.13 meV per atom in nine of ten, but about one magnetic run in fifty ended in another state."}, "notes": ["The moments are spins alone, and a site's is that within a sphere whose radius is about 0.4 of its atom's shortest bond.", "The values with spin–orbit coupling rest on a further run, with no atom moved and the spins started along c. All the others leave it out.", "Plain r²SCAN's moments in the antiferromagnetic metals that we tested were about right where the measured ones are large, but 1 to 2 μB too high where those are about 2 μB or less. Plain r²SCAN also gives moments, small or large, to many metals that have no magnetic order."], "caution": "Some of these results are doubtful; see the notes after them.", "values": {"magnetic_order": "antiferromagnetic", "kind_of_order_is_decided_in_this_method": true, "net_moment_μB_per_formula_unit": 0.0, "site_moments_μB": {"W": [0.1, -0.1], "Mn": [2.12, -2.12, 2.03, -2.03]}, "with_spin_orbit": {"sizes_of_spin_moments_μB": {"Mn": 2.09}}, "without_it_on_the_same_k_points": {"sizes_of_spin_moments_μB": {"Mn": 2.1}}, "list_of_orders": [{"order": "spins opposed in 2/3 of the Mn–Mn pairs at 2.40 Å and 2/3 at 4.16 Å", "energy_meV_per_magnetic_atom": -53}, {"order": "the ground state's order (spins opposed in 1/4 of the Mn–Mn pairs at 2.40 Å and half at 4.16 Å)", "energy_meV_per_magnetic_atom": -50}, {"order": "spins opposed in 1/3 of the Mn–Mn pairs at 2.40 Å and 2/3 at 4.16 Å", "energy_meV_per_magnetic_atom": -27}, {"order": "spins opposed in half of the Mn–Mn pairs at 2.40 Å and half at 4.16 Å", "energy_meV_per_magnetic_atom": -26}, {"order": "parallel spins", "energy_meV_per_magnetic_atom": 0}]}, "structure": {"cell": {"a": 6.825}, "sites": [["Ta", "4a", 0, 0, 0], ["W", "4c", 0.25, 0.25, 0.25], ["Mn", "16e", 0.6254, 0.6254, 0.6254]], "relaxed_in": "r²SCAN", "starting_structure": "a calculated one from the Alexandria database"}, "ground_state": {"method": "r²SCAN", "program": "dft", "energy_above_hull_meV_per_atom": 103}, "notes_on_the_results": {"notes": ["By their coarse meshes of k-points, the list's energies can be several meV off.", "Another structure of this formula, one built by analogy with a form of TaWFe₄, in space group P-3m1, lies 45 meV per atom below the crystal.", "Spins are opposed in half of the Mn–Mn pairs at 2.41 Å and in none at 2.42 Å. The spins form (111) layers 2.0 Å apart, two up and two down.", "This is the lowest state found from 15 collinear starts. The list's distances and energies, per Mn, are from rougher runs with fewer k-points, on the structure relaxed from parallel spins. With the two compared states relaxed and with the full k-points, this state lies 62 meV per Mn below parallel spins. The order that is lowest in the list ends 0.5 meV per Mn above this one. The list leaves out further states, from −38 up.", "In its magnetic order, a distortion strains the crystal by up to 1.4% and shifts atoms by up to 0.06 Å, which is averaged out in the structure that is given."]}}